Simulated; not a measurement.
{"material": "amorphous Hf₅₇Si₄₃ oxynitride with 12% N", "nominal_atomic_percent": {"Hf": 19.75, "N": 7.84, "O": 57.52, "Si": 14.9}, "how_its_cells_were_made": "The learned potential PET-MAD-S 1.6 cooled 6 melts of about 101 atoms (starting temperature 4200 to 4500 K) at 92 to 99 K/ps, with its pressure corrected to DFT's, to 45% of their starting temperature, and then to 300 K in a few ps. VASP, in r²SCAN+rVV10 without spin, then relaxed each glass's atoms and volume at 0 K. Springs kept the hot anions from pairing. So fast a quench leaves more disorder than a real glass has, and the composition may really crystallise or unmix.", "cell": "Number 3 of 6. One cell's values scatter about the glass's.", "atoms_in_the_cell": {"Hf": 20, "N": 8, "O": 58, "Si": 15}, "structure": {"method": "A learned potential's quench, last relaxed in r²SCAN+rVV10 by our DFT code.", "cubic_cell_side_angstrom": 10.731, "positions_angstrom": {"Hf": [[1.12, 5.97, 0.92], [9.4, 10.25, 1.54], [2.11, 6.72, 4.02], [8.28, 0.09, 5.35], [3.52, 0.87, 0.16], [8.57, 5.26, 6.7], [7.3, 6.3, 3.02], [4.21, 6.89, 6.61], [0.02, 2.79, 7.03], [9.64, 8.01, 4.25], [8.89, 2.5, 9.63], [6.23, 6.8, 9.38], [3.28, 7.62, 9.61], [2.3, 3.47, 9.32], [6.83, 10.12, 9.32], [10.14, 4.75, 3.74], [9.47, 7.25, 9.06], [0.27, 0.79, 4.35], [5.1, 2.92, 2.67], [2.66, 3.69, 5.3]], "N": [[7.36, 6.58, 0.55], [8.69, 6.13, 4.61], [8.41, 8.18, 2.57], [4.75, 2.92, 4.97], [2.66, 9.79, 9.59], [2.15, 10.5, 4.28], [1.61, 7.8, 0.19], [8.84, 0.44, 3.33]], "O": [[2.76, 1.47, 8.94], [4.49, 5.42, 5.26], [2.29, 2.5, 0.56], [7.31, 9.91, 7.25], [0.28, 9.58, 2.64], [6.75, 4.53, 6.38], [9.73, 1.37, 6.0], [7.67, 8.27, 9.13], [9.98, 5.8, 10.61], [8.94, 0.31, 9.2], [4.71, 0.13, 5.2], [6.92, 1.5, 5.44], [1.43, 4.78, 4.2], [0.24, 10.4, 10.61], [8.96, 3.44, 7.84], [3.61, 8.38, 5.38], [4.47, 3.12, 9.54], [0.67, 4.11, 1.84], [6.13, 7.48, 6.87], [2.87, 5.89, 2.16], [2.38, 5.85, 6.14], [5.23, 8.63, 9.32], [10.11, 9.78, 5.16], [6.43, 4.53, 3.74], [4.58, 1.29, 1.67], [2.36, 7.62, 7.75], [6.96, 2.32, 2.41], [8.76, 5.13, 2.13], [2.62, 8.26, 2.91], [10.47, 8.86, 8.46], [2.18, 5.31, 10.11], [2.89, 10.4, 6.9], [8.07, 3.92, 10.66], [0.7, 7.47, 5.46], [9.05, 1.52, 0.99], [5.11, 0.53, 9.66], [0.31, 6.69, 2.98], [0.83, 1.55, 2.55], [4.57, 6.75, 0.23], [7.4, 9.66, 0.58], [2.04, 3.59, 7.32], [8.76, 7.46, 6.93], [0.26, 2.84, 9.2], [2.37, 10.26, 1.35], [9.49, 8.36, 0.21], [5.06, 1.73, 7.33], [5.35, 6.79, 2.76], [7.01, 1.83, 9.1], [2.93, 3.07, 3.1], [1.31, 2.23, 5.37], [0.06, 6.16, 7.8], [4.46, 6.2, 8.46], [4.94, 4.46, 1.47], [7.92, 5.83, 8.65], [10.16, 4.29, 5.8], [9.4, 2.94, 3.46], [7.69, 8.82, 5.07], [0.66, 0.43, 8.05]], "Si": [[5.73, 4.34, 5.16], [7.45, 8.38, 6.62], [1.22, 6.8, 6.88], [10.36, 10.33, 9.01], [5.41, 2.0, 8.88], [1.92, 9.67, 2.87], [8.5, 1.95, 2.55], [2.27, 0.09, 8.29], [8.55, 5.31, 0.53], [1.58, 9.44, 0.1], [3.33, 10.01, 5.38], [1.67, 2.83, 2.07], [5.36, 1.52, 5.75], [8.03, 8.12, 0.93], [4.45, 5.99, 1.67]]}}, "density": {"method": "The volume that VASP's r²SCAN+rVV10 gave after the learned potential's quench.", "known_error": "It was 4% from the measured density (root mean square) in 45 oxide glasses and dense films.", "g_per_cm3": 6.76}, "thermal_conductivity": {"method": "Calculated by the harmonic theory of Allen and Feldman, in r²SCAN+rVV10 without spin, by our plane-wave PAW DFT code. That relaxed the cell's atoms again at its volume, to 0.003 eV/Å, and found its force constants by perturbation theory, at 500 eV and Γ. They were interpolated to 4×4×4 wavevectors, with the long-ranged forces of the Born charges. A mode's diffusivity sums its couplings to the others by the heat flux, and we gave that sum's delta function a Gaussian's standard deviation of 1.3 meV, which is four spacings of the lower half of the modes. The modes have Bose–Einstein statistics, and the structure is frozen at every temperature. Anharmonicity, the long free paths of sound waves, any electrons' heat and a film's interfaces are left out.", "known_error": "It usually reads low, and it failed its check on films. For about 55 bulk oxide glasses at room temperature, it gave a median 0.8 of the measured value, and 0.65 to 1.1 for eight in ten. About a quarter of those were measured as diffusivities, which we multiplied by our own heat capacities. For 19 oxide and nitride films the median was 0.8 too, but that range was 0.5 to 1.6, and it predicted the changes between one laboratory's films no better than assuming none. In–Zn and In–Ga–Zn oxides read 0.45 to 0.75, and no oxide of Hf or Zr could be checked. Other temperatures are nearly unchecked, and the cold values can be much lower still, as Si₃N₄'s was at 100 K.", "at_300_k_w_per_m_k": 0.656, "along_x_y_and_z_at_300_k_w_per_m_k": [0.647, 0.62, 0.7], "by_temperature_w_per_m_k": {"100 K": 0.317, "150 K": 0.44, "200 K": 0.534, "250 K": 0.603, "300 K": 0.656, "400 K": 0.726, "500 K": 0.768, "600 K": 0.795}}, "dielectric_response": {"method": "Perturbation theory in r²SCAN+rVV10 by our DFT code, on a shifted 2×2×2 mesh, with the ions' part from the harmonic modes at Γ. One soft mode can dominate that part in a cell.", "known_error": "These weren't themselves checked against measurements. In 356 oxide cells both constants were a median 2% above those of a method in VASP, whose static constant erred by about 25% against measured oxides. That one was 1.6 to 1.8 times too high for five of nine films with much La or Zr, and only 0.4 to 0.6 of the four highest measured constants, those of Nb₂O₅, SrTa₂O₆, LaLuO₃ and a bismuth borate.", "electronic_dielectric_constant": 3.81, "static_dielectric_constant": 13.9, "mean_born_charges_e": {"Hf": 4.85, "N": -2.6, "O": -2.2, "Si": 3.45}}, "run_times": ["r²SCAN+rVV10 relaxation, perturbation theory with a field and Allen–Feldman sums in our DFT code (101 atoms): 735 s on 16 vCPUs (AMD EPYC)."]}